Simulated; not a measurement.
{"formula": "Sr7Nb6O21", "space_group": "R-3", "property": "core-level shift in X-ray photoemission", "of": {"line": "Sr 3d", "reference": "strontium, in space group 225"}, "method": {"name": "r²SCAN without spin–orbit coupling, with a core electron lifted to the Fermi level on one atom in a supercell of 136 atoms, and the valence electrons relaxed (ΔSCF). Our own script subtracts the reference crystal's result", "program": "VASP 6.6.1", "known_error": "In our tests on 43 lines of metals it missed the measured shifts by 0.3 eV on average, and Pd's and Pt's in intermetallics were about 0.6 too high."}, "notes": ["The sites of Sr are numbered as the structure lists them, and a value without a site is the mean over its atoms.", "A positive shift is a higher binding energy than the reference's. The initial-state part is from the level's depth in the ground state, and the screening part is positive where the hole is screened less well than in the reference. Satellites, vibrations and surfaces are left out.", "The level's depth is from the crystal's own cell, and the screening part from two runs of the supercell with the same settings, with the hole and without. There the hole's atom is a species of its own, and the others may have softer PAW files.", "The reference was calculated at its measured structure."], "structure": {"cell": {"a": 5.679, "c": 48.53}, "sites": [["Sr", "3a", 0, 0, 0], ["Sr", "6c", 0, 0, 0.1525], ["Sr", "6c", 0, 0, 0.2327], ["Sr", "6c", 0, 0, 0.3837], ["Nb", "6c", 0, 0, 0.0728], ["Nb", "6c", 0, 0, 0.3095], ["Nb", "6c", 0, 0, 0.457], ["O", "9e", 0.5, 0, 0], ["O", "18f", 0.0048, 0.4623, 0.2398], ["O", "18f", 0.001, 0.4388, 0.1404], ["O", "18f", 0.0054, 0.5243, 0.6196]], "relaxed_in": "r²SCAN", "starting_structure": "a measured one from the Crystallography Open Database"}, "values": {"binding_energy_from_the_fermi_level_eV": 134.28, "binding_energy_shift_eV": 0.08, "initial_state_part_eV": -1.2, "screening_part_eV": 1.28, "binding_energy_from_the_fermi_level_by_site_eV": {"Sr1": 134.68, "Sr2": 134.16, "Sr3": 134.02, "Sr4": 134.46}, "binding_energy_shift_by_site_eV": {"Sr1": 0.48, "Sr2": -0.04, "Sr3": -0.18, "Sr4": 0.26}, "initial_state_part_by_site_eV": {"Sr1": -0.61, "Sr2": -1.5, "Sr3": -1.5, "Sr4": -0.9}, "screening_part_by_site_eV": {"Sr1": 1.09, "Sr2": 1.46, "Sr3": 1.32, "Sr4": 1.16}, "counted_from": "the Fermi level", "reference_counted_from": "the Fermi level"}, "ground_state": {"method": "r²SCAN", "program": "our DFT code", "energy_above_hull_meV_per_atom": 0, "magnetic_order": "none"}, "notes_on_the_results": {"notes": ["The supercell has few carriers with which to screen the hole at Sr2, and its Fermi level rises by 0.2 eV, so the energy may be too high by up to that much.", "The remaining notes are on the crystal's structure and ground state.", "The ground state's Fermi level lies about 0.4 eV above a gap of about 3.0 eV, with 2 electrons between them for every 34 atoms."]}, "run_times": {"this_property": ["VASP, r²SCAN ground state with its core levels, 2 runs: 19 s (1 atom, 16×16×16 k-mesh) and 6.8 min (34 atoms, 196 k-points) on 16 vCPUs (AMD EPYC).", "VASP, r²SCAN ΔSCF core-level binding energy from a ground state and a core-hole run, 5 runs (16 k-points): from 13 min (27 atoms) to 80 min (136 atoms) on 16 vCPUs, summing to 3.1 h.", "Together these used 51 vCPU-hours.", "Its runs, timed or not, include those on its reference."]}}